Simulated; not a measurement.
{"formula": "AgGaSiS4", "space_group": "I-4", "property": "point defect", "of": {"defect": "interstitial H"}, "method": {"name": "r²SCAN supercell at one k-point, searched from several starting structures in PBEsol, corrected for its size, and set against HSE06's band edges", "program": "VASP 6.6.1, with our DFT code for the band edges and the permittivity, and pydefect 0.10.1 for the correction", "known_error": "Hydrogen's levels were 0.07 eV from measured ones on average in eight semiconductors, though in wide gaps it came out deep where a shallow state is also seen; formation energies were 0.5 eV off for Schottky and Frenkel pairs, nearly all in halides, and a like calculation of neutral oxygen vacancies was 0.8 eV off."}, "notes": ["Charges from +1 to −1 were calculated, in a supercell of 56 atoms whose images lie 11.5 Å apart. There, at one mean-value k-point, away from Γ, VASP relaxed eleven defect structures with PBEsol, and then, with r²SCAN, the best at each charge that the defect held. A relaxation stops, often at its first step in the second functional, once it is predicted to gain under 4 meV more in the first or 8 meV in the second, and that gain is counted. One that runs out of steps may have up to 50 meV left. The size correction (after Kumagai and Oba) uses a static permittivity of 8.1 to 8.2 by axis.", "Only its likeliest places were calculated, so a lower one may have been missed. Only the nearest neighbours are listed, so longer bonds may be left out. HSE06 often makes so wide a gap too narrow, by a few tenths of an eV or, in the widest, by over 2 eV, so levels may lie further from one edge or both than is given, and one just inside the true gap may be missed. The edges' error also passes into the formation energies of charged states, and of those with a shallow or localised carrier.", "The remaining notes are on the crystal's structure and ground state.", "r²SCAN puts Cu's and Ag's filled d levels too high, so such a compound's gap is typically 0.6 to 1.1 eV too narrow, and can close."], "caution": "Some of these results are doubtful; see the notes after them.", "values": {"host_band_gap_eV": 3.56, "stable_charges": [1, -1], "transition_levels": [{"charges": "+1/-1", "above_valence_band_eV": 2.2, "below_conduction_band_eV": 1.36}], "formation_energy_with_fermi_level_at_valence_band_top_eV": {"+1": -0.1, "-1": 4.3}, "formation_energy_with_fermi_level_in_mid_gap_eV": 1.68, "growth_for_these_energies": {"favours_the_defect": "most", "chemical_potentials_from_elements_at_0_K_eV": {"H": -0.71}, "in_equilibrium_with": ["H₂ gas at 1000 K and 1 bar"]}}, "structure": {"cell": {"a": 5.735, "c": 9.425}, "sites": [["Ag", "2a", 0, 0, 0], ["Ga", "2b", 0, 0, 0.5], ["Si", "2c", 0, 0.5, 0.25], ["S", "8g", 0.2093, 0.253, 0.3617]], "relaxed_in": "r²SCAN", "starting_structure": "a calculated one from the Alexandria database"}, "ground_state": {"method": "r²SCAN", "program": "our DFT code", "energy_above_hull_meV_per_atom": 0, "magnetic_order": "none"}, "notes_on_the_results": {"notes": ["Aligned by the mean electrostatic potential, HSE06's valence-band top lies 0.53 eV below r²SCAN's, and its conduction-band bottom 0.21 eV above r²SCAN's, whose gap is 2.82 eV with the supercell's settings. Unless it is said below, a deep level stays put while those edges move, so its depth changes by that edge's shift.", "The level (+1/−1) takes more than one electron at once (negative U), and there the charge 0 lies 0.52 eV higher with its electron self-trapped (and its self-interaction taken out).", "At a charge of +1, it has 1 S at 1.34 Å. At a charge of −1, it has 1 Si at 1.50 Å.", "At a charge of −1 at least one starting structure didn't settle, or rearranged the whole cell, and is left out.", "These further numbers aren't settled. The distortion that traps the electron costs 0.81 eV, so that its light would peak at 1.91 eV.", "With the Fermi level at the valence-band top, the formation energy is 2.62 eV at a charge of 0. By these runs that charge is never stable.", "H₂ is taken as no richer than at 1000 K and 1 bar, and all else is at 0 K. Steam and hydrogen's other gaseous compounds are counted only as solids at 0 K, so in a crystal that hydrogen reduces easily the true formation energy is higher. With the Fermi level less than 0.10 eV above the valence-band top its energy is below zero, so it would form until it had pushed the Fermi level back."]}, "run_times": {"this_property": ["Our DFT code, r²SCAN single point (7 atoms, 4×4×4 k-mesh): 6 s on 4 vCPUs (AMD EPYC).", "Our DFT code, HSE06 single point with band energies (7 atoms, 4×4×4 k-mesh, bands at 3 k-points): 27 s on 16 vCPUs (AMD EPYC).", "Our DFT code, r²SCAN single point with band energies (7 atoms, 5×5×5 k-mesh, bands at 4 k-points): 7 s on 4 vCPUs (AMD EPYC).", "Our DFT code, r²SCAN DFPT Γ-point phonons, permittivity and Born charges with their ground state (7 atoms, 4×4×4 k-mesh, further k-points of its own for the field's response): 15 s on 16 vCPUs (AMD EPYC).", "pydefect, finite-size charge corrections, 18 runs: 2 s each on 4 vCPUs (Intel Xeon), summing to 36 s.", "Its runs, timed or not, include those on the perfect crystal, and any on an element, but not those behind its hull of competing phases."]}}